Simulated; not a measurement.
{"formula": "C20H12FeN8Pd", "space_group": "P-1", "property": "Seebeck coefficient against doping and temperature", "of": {"carriers": "holes"}, "method": {"name": "Boltzmann equation at a constant relaxation time, on HSE06's bands with spin–orbit coupling, as our own script fitted them to its levels and r²SCAN's", "program": "The DFT code and BoltzTraP2 26.3.1", "known_error": "In our only tests with gaps over 1 eV in r²SCAN, on three oxides and TiCoSb, whose gaps reach 2.2 eV, it fell short of all 14 measured coefficients, typically by a third."}, "notes": ["BoltzTraP2 interpolated the bands from 117 k-points that symmetry leaves distinct, and misses further points near the edges by about 2 meV.", "Each mass is that of one parabolic band with as many holes and the same conductivity or Seebeck coefficient.", "The values without an axis are for grains of all orientations side by side. In so low a symmetry the axes are the conductivity's principal ones, which are found anew at each doping and temperature.", "While one sign of carrier conducts, the coefficient depends on how the relaxation time changes with energy, and not on its length. The second set of values has scattering in proportion to the density of states, which in doped crystals missed measurements by more, nearly always falling short, and sometimes had the wrong sign.", "The highest power factor is sought among the dopings of 10¹⁷ to 10²¹ per cm³ that give the coefficient the carriers' own sign, and leave the Fermi level within 0.5 eV of the gap.", "Doping only moves the Fermi level in the static crystal's bands, which is crude at 10²¹ per cm³. Phonon drag and polarons are left out, and whether the crystal can be so doped or so heated isn't calculated.", "The remaining notes are on the crystal's structure and ground state.", "The gap in r²SCAN+rVV10 is typically 20 to 30% too narrow, by our tests."], "structure": {"cell": {"a": 7.04, "b": 7.081, "c": 9.925, "alpha": 72.32, "beta": 74.01, "gamma": 89.84}, "sites": [["Fe", "1a", 0, 0, 0], ["Pd", "1e", 0.5, 0.5, 0], ["C", "2i", 0.0746, 0.6148, 0.7114], ["C", "2i", 0.0611, 0.2381, 0.4896], ["C", "2i", 0.086, 0.3198, 0.3375], ["C", "2i", 0.1284, 0.7802, 0.4085], ["C", "2i", 0.1398, 0.8604, 0.258], ["C", "2i", 0.2171, 0.172, 0.5513], ["C", "2i", 0.2635, 0.6322, 0.6097], ["C", "2i", 0.2926, 0.7155, 0.4601], ["C", "2i", 0.3072, 0.7011, 0.9725], ["C", "2i", 0.3213, 0.3073, 0.9737], ["N", "2i", 0.0172, 0.0917, 0.7893], ["N", "2i", 0.1892, 0.8155, 0.9712], ["N", "2i", 0.1995, 0.1064, 0.6927], ["N", "2i", 0.2049, 0.1936, 0.9716], ["H", "2i", 0.0568, 0.5495, 0.8285], ["H", "2i", 0.232, 0.3323, 0.2598], ["H", "2i", 0.2808, 0.8824, 0.1738], ["H", "2i", 0.3655, 0.1752, 0.4794], ["H", "2i", 0.3865, 0.5778, 0.6524], ["H", "2i", 0.4381, 0.7327, 0.3809]], "relaxed_in": "r²SCAN+rVV10", "starting_structure": "a measured one from the Crystallography Open Database"}, "values": {"net_doping_per_cm3": [1e+18, 1e+19, 1e+20, 1e+21], "seebeck_coefficient_microvolt_per_K": {"300 K": [633, 436, 247, 79], "600 K": [719, 521, 323, 132], "900 K": [758, 560, 362, 166]}, "seebeck_coefficient_with_scattering_by_density_of_states_microvolt_per_K": {"300 K": [534, 337, 149, 20], "600 K": [648, 450, 255, 79], "900 K": [709, 511, 314, 128]}, "seebeck_coefficient_by_axis_microvolt_per_K": {"best conducting": {"300 K": [627, 430, 239, 65], "600 K": [704, 505, 308, 115], "900 K": [744, 545, 347, 155]}, "second": {"300 K": [631, 433, 245, 86], "600 K": [724, 526, 329, 140], "900 K": [765, 566, 368, 173]}, "third": {"300 K": [662, 465, 277, 106], "600 K": [750, 552, 354, 157], "900 K": [780, 581, 382, 176]}}, "conductivity_over_relaxation_time_1e18_per_ohm_m_s": {"300 K": [0.011, 0.1, 0.98, 6.3], "600 K": [0.0057, 0.057, 0.55, 4.2], "900 K": [0.0038, 0.038, 0.38, 3.2]}, "conductivity_over_relaxation_time_by_axis_1e18_per_ohm_m_s": {"best conducting": {"300 K": [0.017, 0.17, 1.6, 9.4], "600 K": [0.0083, 0.083, 0.8, 5.8], "900 K": [0.0052, 0.052, 0.51, 4.1]}, "second": {"300 K": [0.01, 0.1, 0.94, 6.0], "600 K": [0.0056, 0.055, 0.54, 4.2], "900 K": [0.0039, 0.039, 0.38, 3.2]}, "third": {"300 K": [0.0046, 0.045, 0.44, 3.5], "600 K": [0.0032, 0.031, 0.31, 2.6], "900 K": [0.0024, 0.024, 0.24, 2.1]}}, "fermi_level_below_the_valence_band_top_eV": {"300 K": [-0.12, -0.07, 0.0, 0.08], "600 K": [-0.33, -0.21, -0.09, 0.05], "900 K": [-0.55, -0.37, -0.19, 0.0]}, "conductivity_mass_in_electron_masses": {"300 K": [2.7, 2.7, 2.9, 4.5], "600 K": [5.0, 5.0, 5.1, 6.7], "900 K": [7.4, 7.4, 7.5, 8.9]}, "seebeck_mass_in_electron_masses": {"300 K": [3.0, 3.0, 3.1, 2.8], "600 K": [2.9, 2.9, 2.8, 2.6], "900 K": [2.6, 2.6, 2.6, 2.4]}, "highest_power_factor_over_relaxation_time_1e10_W_per_m_K2_s": {"300 K": 7.1, "600 K": 8.6, "900 K": 8.9}, "doping_at_that_power_factor_per_cm3": {"300 K": 3e+20, "600 K": 5e+20, "900 K": 7e+20}, "seebeck_coefficient_at_that_power_factor_microvolt_per_K": {"300 K": 170, "600 K": 191, "900 K": 195}, "gap_of_these_bands_eV": 2.87}, "ground_state": {"method": "r²SCAN+rVV10", "program": "dft", "energy_above_hull_meV_per_atom": 264, "magnetic_order": "none"}, "notes_on_the_results": {"notes": ["The bands are r²SCAN's, corrected by a fit to HSE06's own levels at 61 k-points. Near the edges the fit misses a point that is left out of it by about 20 meV, on average.", "The bands have a gap of 2.87 eV, against a gap of 1.67 eV in r²SCAN with spin–orbit coupling.", "Within 0.3 eV of their top, the valence bands have maxima at the zone-boundary point k = (0, 0, 0.5) (one valley), at the zone-boundary point k = (0, 0, 0.5) (one valley, 0.15 eV lower), at the zone-boundary point k = (0.5, 0.5, 0.5) (one valley, 0.17 eV lower), at the zone-boundary point k = (0.5, −0.5, 0) (one valley, 0.27 eV lower) and further off at other points. Here k is in the reciprocal axes of the conventional cell. Near the valence band's top the fit misses one of HSE06's own levels by 71 meV, so a valley there may be only the fit's, and the holes' masses and coefficients may be well off. Valleys with a barrier of under 15 meV between them count as one."]}, "run_times": {"this_property": ["r²SCAN single point, 2 runs (42 atoms): 8 s (30 k-points) and 22 s (120 k-points) on 16 vCPUs (AMD EPYC).", "r²SCAN single point with band energies, 3 runs (42 atoms, 30 k-points): from 10 s (bands at 15 k-points) to 23 s (bands at 106 k-points) on 16 vCPUs (AMD EPYC), summing to 47 s.", "r²SCAN+SOC single point with band energies, 4 runs (42 atoms, 30 k-points): from 32 s (bands at 72 k-points) to 1.9 min (bands at 63 k-points) on 16 vCPUs, summing to 4.2 min.", "Gaussian-process model of a hybrid's correction to the bands, 5 runs: 1 to 2 s each on 4 vCPUs (AMD EPYC), summing to 7 s.", "HSE06+SOC single point with band energies, 5 runs (42 atoms, 12 k-points, light settings): from 2.5 min to 4.1 min (both of those: bands at 12 k-points) on 32 vCPUs (Intel Xeon), summing to 16 min.", "BoltzTraP2, band interpolation and Boltzmann transport (42 atoms, 8 bands, 117 irreducible k-points): 2 s on 4 vCPUs (AMD EPYC).", "BoltzTraP2, band interpolation and search for valleys (42 atoms, 8 bands, 117 irreducible k-points): 2 s on 4 vCPUs (AMD EPYC).", "Together these used 9.9 vCPU-hours."]}}